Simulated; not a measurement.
{"formula": "C8H6AgNO2", "space_group": "P2_1/c", "property": "Bader charges", "method": {"name": "r²SCAN+rVV10, with Bader's analysis of the density", "program": "our DFT code", "known_error": "In our tests on over 100 crystals, our DFT code's and VASP's mean charges of an element differed by 0.01 e in the median, and by about 0.3 e at most, in perchlorates, where our DFT code's match a calculation with all the electrons."}, "notes": ["Sites are numbered by element in the order of the structure's list, and are given only where an element's atoms differ by 0.05 e or more.", "A Bader charge is not an oxidation state: in a salt it's usually smaller, and in an alloy it also counts how the atoms share the space.", "Our own script averages the atoms' charges, and gives any maximum of the density on a bond between two like atoms of a non-metal or metalloid to those atoms.", "The remaining notes are on the crystal's structure and ground state.", "r²SCAN+rVV10 puts Cu's and Ag's filled d levels too high, so such a compound's gap is typically 0.6 to 1.1 eV too narrow, and can close."], "values": {"mean_charges_e": {"Ag": 0.61, "C": 0.32, "O": -1.24, "N": -1.3, "H": 0.1}, "charges_of_unlike_sites_e": {"C1": 0.51, "C2": -0.01, "C3": -0.06, "C4": 1.68, "C5": 0.0, "C6": -0.05, "C7": 0.53, "C8": -0.02}, "mean_basin_volumes_Å3": {"Ag": 23.9, "C": 9.3, "O": 15.3, "N": 12.5, "H": 5.4}}, "structure": {"cell": {"a": 9.715, "b": 11.434, "c": 6.638, "beta": 109.11}, "sites": [["Ag", "4e", 0.2061, 0.1783, 0.0168], ["C", "4e", 0.1285, 0.5771, 0.418], ["C", "4e", 0.1435, 0.697, 0.4172], ["C", "4e", 0.2037, 0.5471, 0.9895], ["C", "4e", 0.2356, 0.08, 0.4969], ["C", "4e", 0.282, 0.7532, 0.0028], ["C", "4e", 0.3073, 0.6276, 0.0073], ["C", "4e", 0.3738, 0.5514, 0.5897], ["C", "4e", 0.3992, 0.6703, 0.5859], ["O", "4e", 0.1357, 0.146, 0.5246], ["O", "4e", 0.35, 0.1181, 0.4747], ["N", "4e", 0.241, 0.5042, 0.5051], ["H", "4e", 0.0231, 0.5368, 0.3447], ["H", "4e", 0.0478, 0.7504, 0.345], ["H", "4e", 0.093, 0.5718, 0.9763], ["H", "4e", 0.4183, 0.5998, 0.029], ["H", "4e", 0.4619, 0.4915, 0.6651], ["H", "4e", 0.5092, 0.7037, 0.6549]], "relaxed_in": "r²SCAN+rVV10", "starting_structure": "a measured one from the Crystallography Open Database"}, "ground_state": {"method": "r²SCAN+rVV10", "program": "our DFT code", "energy_above_hull_meV_per_atom": 265, "magnetic_order": "none"}, "notes_on_the_results": {"notes": ["The remaining notes are on the crystal's structure and ground state.", "Its volume ends 6% smaller than in the measured structure from which it began. The calculation leaves out thermal and zero-point expansion."]}, "run_times": {"this_property": ["Our DFT code, r²SCAN+rVV10 single point with Bader charges (72 atoms, 60 k-points): 48 s on 16 vCPUs (AMD EPYC)."]}}